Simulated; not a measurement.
{"formula": "HfB2", "space_group": "P6/mmm", "property": "lattice thermal conductivity", "of": {"temperature_K": 300}, "method": {"name": "the phonons' Boltzmann equation with three-phonon, four-phonon and isotope scattering but none by electrons, and wave-like tunnelling between branches, on forces from r²SCAN", "program": "The DFT code, phono3py 4.13 and FourPhonon 1.3, with our own scripts for the force constants", "known_error": "In our test on six metals, against the lattice's part in published calculations that have the electrons' scattering, three came within 15% and three were about 2 to 4 times too high, and four carbides and nitrides that we checked for their high values were 4 to 9 times too high."}, "notes": ["The conductivity is a mean over directions, for the perfect lattice as it is at 0 K, whether or not that survives to this temperature.", "The force constants were fitted to the forces in 78 randomly displaced supercells, without the long-range forces of Born charges, which need a gap.", "In r²SCAN the crystal has no gap, or one of under 0.1 eV. Heat that electrons carry, which is most of a good metal's, is left out, and so is their scattering of phonons. In our test, InAs, InSb and black phosphorus, whose calculated gaps are under 0.1 eV, came within 13% of their measured conductivities. Cu, TiC and θ-TaN came within 15% of the lattice's part in published calculations that have that scattering, but W was 4 times as high. Al was about 2 to 3.5 times as high as published even without it.", "The strongest bonds set the cubic forces' share, which says little of a loosely held atom.", "The carriers' medians are weighted by the heat that each mode carries, and that of the free path needn't be the product of the other two. These medians follow whichever modes still carry the heat, so more scattering can raise them.", "Branches are counted from the lowest at each wavevector.", "The phonons' mesh has 6,137 wavevectors, and a listed mode's share of the heat is that of all its equivalent wavevectors together. The modes nearest Γ also stand for the longer waves that the mesh misses, so their shares, and those of the lowest frequencies, depend on the mesh.", "The grains' walls are taken to scatter every phonon.", "The heat capacity and the diffusivity too are the vibrations' alone.", "The supercells' electrons are smeared by 0.2 eV, which weakens any anomaly that comes from the Fermi surface.", "Wavevectors q are in the reciprocal axes of the conventional cell.", "The values leave out spin–orbit coupling."], "values": {"conductivity_W_per_m_K": 100, "conductivity_by_axis_W_per_m_K": {"a": 110, "b": 110, "c": 100}, "isotopically_pure_conductivity_W_per_m_K": 130, "conductivity_in_100_nm_grains_W_per_m_K": 34, "lattice_thermal_diffusivity_mm2_per_s": 39, "isochoric_heat_capacity_MJ_per_m3_K": 2.7, "heat_carriers": {"median_free_path_nm": 270, "median_speed_km_per_s": 3.6, "median_lifetime_ps": 78, "percent_of_heat_capacity_that_carries_half_the_heat": 2.6}, "frequency_below_which_heat_is_carried_cm-1": {"50%": 118, "90%": 183}, "percent_of_heat_by_frequency_cm-1": {"0 to 50": 6, "50 to 100": 27, "100 to 150": 43, "150 to 200": 18, "200 to 250": 1, "250 to 300": 0, "300 to 350": 0, "350 to 400": 0, "400 to 450": 0, "450 to 500": 1, "over 500": 5}, "percent_of_heat_by_branch": {"1": 33, "2": 24, "3": 37, "4": 1, "5": 1, "6": 1, "7 to 9": 2}, "modes_that_carry_the_most_heat": [{"branch": 3, "at": "q = (1/19, 0, 1/17)", "equivalent_wavevectors": 12, "frequency_cm-1": 62, "speed_km_per_s": 6.8, "lifetime_ps": 130, "percent_of_heat": 2.6}, {"branch": 3, "at": "q = (1/19, 0, 2/17)", "equivalent_wavevectors": 12, "frequency_cm-1": 87, "speed_km_per_s": 6.1, "lifetime_ps": 170, "percent_of_heat": 2.1}, {"branch": 3, "at": "q = (1/19, 0, 0)", "equivalent_wavevectors": 6, "frequency_cm-1": 47, "speed_km_per_s": 7.0, "lifetime_ps": 150, "percent_of_heat": 1.9}, {"branch": 3, "at": "q = (1/19, 0, 3/17)", "equivalent_wavevectors": 12, "frequency_cm-1": 113, "speed_km_per_s": 5.1, "lifetime_ps": 200, "percent_of_heat": 1.7}, {"branch": 3, "at": "q = (1/19, 1/19, 1/17)", "equivalent_wavevectors": 12, "frequency_cm-1": 88, "speed_km_per_s": 6.1, "lifetime_ps": 120, "percent_of_heat": 1.5}, {"branch": 1, "at": "q = (1/19, 0, 2/17)", "equivalent_wavevectors": 12, "frequency_cm-1": 56, "speed_km_per_s": 4.2, "lifetime_ps": 220, "percent_of_heat": 1.3}, {"branch": 3, "at": "q = (2/19, 1/19, 1/17)", "equivalent_wavevectors": 24, "frequency_cm-1": 118, "speed_km_per_s": 5.0, "lifetime_ps": 84, "percent_of_heat": 1.3}, {"branch": 3, "at": "q = (1/19, 1/19, 2/17)", "equivalent_wavevectors": 12, "frequency_cm-1": 107, "speed_km_per_s": 5.5, "lifetime_ps": 130, "percent_of_heat": 1.3}], "heat_capacity_weighted_anharmonic_linewidth_percent_of_frequency": 0.23, "cubic_forces_at_classical_thermal_displacements_percent_of_harmonic": 10, "four_phonon_percent_of_heat_carrying_phonons_scattering": 2, "tunnelling_percent_of_conductivity": 0}, "measured": ["Measured: thermal conductivity 104 W/(m K) (highest literature value, may be lowered by porosity and impurities).", "Measured: thermal conductivity 107 W/(m K) (ceramic, 298 K, hot-pressed at 2000 °C, no additive).", "Measured: thermal conductivity 104 W/(m K) (hexagonal).", "Measured: thermal conductivity 100 W/(m K) (hexagonal, ceramic, 298 K).", "Measured: thermal conductivity 104 W/(m K) (ceramic, 298 K, hot pressed, 95% dense).", "Measured: thermal conductivity 105 W/(m K) (293 K)."], "structure": {"cell": {"a": 3.136, "c": 3.479}, "sites": [["Hf", "1a", 0, 0, 0], ["B", "2d", "1/3", "2/3", 0.5]], "relaxed_in": "r²SCAN", "starting_structure": "a measured one from the Crystallography Open Database"}, "ground_state": {"method": "r²SCAN", "program": "dft", "energy_above_hull_meV_per_atom": 0, "magnetic_order": "none"}, "notes_on_the_results": {"notes": ["The conductivity would be 3% higher without four-phonon scattering, and 7% lower in the relaxation-time approximation.", "Our own correction for the longest sound waves, which phono3py's mesh samples poorly, gives 5% of the conductivity.", "A separate calculation of its harmonic spectrum, by frozen waves, found no imaginary mode at its own wavevectors."]}, "run_times": {"this_property": ["Drawing of randomly displaced supercells: 1 s on 4 vCPUs (Intel Xeon).", "r²SCAN single point, 76 runs: from 6 s (18 atoms, 108 k-points) to 58 s (30 atoms, 168 k-points) on 16 vCPUs, summing to 21 min.", "r²SCAN single point, 6 runs (18 atoms): from 31 s (84 k-points) to 38 s (96 k-points) on 4 vCPUs (Intel Xeon), summing to 3.5 min.", "phono3py and FourPhonon, phonon Boltzmann transport with three-phonon scattering and randomly sampled four-phonon processes, after a fit of force constants to given forces (3 atoms, 6,137 three-phonon q-points): 5.0 min on 16 vCPUs (Intel Xeon).", "Together these used 7.2 vCPU-hours."]}}